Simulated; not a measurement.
{"formula": "C30H44N2O4", "space_group": "P-1", "property": "orbital make-up of the electronic states", "method": {"name": "r²SCAN+rVV10, with Löwdin's projections of the states", "program": "our DFT code", "known_error": "In our tests on 61 crystals, our DFT code and VASP agreed within 0.05 eV on a centre and 1 point on a share nine times in ten, but another choice of orbitals often changes a share by 10 to 60% of itself, and typically moves a centre by 0.1 eV, or by 0.3 for an early metal's d and 0.7 for a metal's p."}, "notes": ["Our DFT code projects the states on free atoms' orbitals, made orthogonal by Löwdin's method, and our own script averages over energy, so counts and shares are approximate.", "A shell's centre is the mean energy of the middle 80% of its filled states, over all its element's atoms, and its marks are the means around their 10% and 90% points. Its count includes its share of the bonds, so a formally empty shell has one too.", "What a shell has below the lowest energy that is counted, as in the 2s bands of N, O and F, is left out, so its count can be short.", "Energies are from the valence-band top, and states are counted down to −12 eV. A shell may have gaps between its marks, so its centre is a mean and needn't be a level. Weight in a distant band can pull a mark far out, and the centre too.", "The shares of the highest filled and the lowest empty state are means over any states that are degenerate with them. Those within 0.3 eV can differ, since a flatter band nearby can outweigh that state.", "The rest of the states lies in shells that aren't named, such as most elements' outer s, or in no orbital, as between the atoms.", "The remaining notes are on the crystal's structure and ground state.", "In a crystal of molecules, the gap in r²SCAN+rVV10 was typically 35 to 45% narrower than by G₀W₀ in our tests."], "values": {"filled_shells": {"C 2p": {"electrons_per_atom": 2.9, "centre_eV": -5.13, "lower_mark_eV": -9.2, "upper_mark_eV": -2.0}, "H 1s": {"electrons_per_atom": 0.7, "centre_eV": -5.36, "lower_mark_eV": -10.0, "upper_mark_eV": -2.6}, "O 2p": {"electrons_per_atom": 4.2, "centre_eV": -4.89, "lower_mark_eV": -8.6, "upper_mark_eV": -1.4}, "N 2p": {"electrons_per_atom": 3.5, "centre_eV": -3.17, "lower_mark_eV": -8.1, "upper_mark_eV": -0.7}}, "shares_within_0.3_eV_of_the_valence_band_top_percent": {"C 2p": 57, "O 2p": 28, "N 2p": 9, "H 1s": 4, "the rest": 2}, "shares_within_0.3_eV_of_the_conduction_band_bottom_percent": {"C 2p": 66, "N 2p": 24, "O 2p": 4, "H 1s": 2, "the rest": 5}, "shares_of_the_highest_filled_state_percent": {"C 2p": 59, "O 2p": 25, "N 2p": 10, "H 1s": 5, "the rest": 2}, "shares_of_the_lowest_empty_state_percent": {"C 2p": 68, "N 2p": 24, "H 1s": 3, "O 2p": 2, "the rest": 4}}, "structure": {"cell": {"a": 5.197, "b": 9.943, "c": 12.851, "alpha": 83.79, "beta": 83.26, "gamma": 92.2}, "sites": [["C", "2i", -0.0066, 0.4038, 0.1505], ["C", "2i", 0.0343, 0.0999, 0.782], ["C", "2i", 0.0759, 0.8081, 0.3885], ["C", "2i", 0.1148, 0.118, 0.5623], ["C", "2i", 0.1146, 0.8182, 0.278], ["C", "2i", 0.1377, 0.3148, 0.2256], ["C", "2i", 0.1802, 0.5014, 0.7915], ["C", "2i", 0.2143, 0.8595, 0.0592], ["C", "2i", 0.2287, 0.0249, 0.7311], ["C", "2i", 0.2379, 0.7248, 0.4517], ["C", "2i", 0.2658, 0.0347, 0.6217], ["C", "2i", 0.3308, 0.411, 0.863], ["C", "2i", 0.3218, 0.2205, 0.1721], ["C", "2i", 0.4508, 0.1373, 0.2547], ["C", "2i", 0.4466, 0.4267, 0.5141], ["H", "2i", -0.0041, 0.2538, 0.2837], ["H", "2i", 0.0611, 0.4385, 0.7487], ["H", "2i", 0.1219, 0.6603, 0.893], ["H", "2i", 0.1328, 0.4636, 0.0909], ["H", "2i", 0.1443, 0.1245, 0.4769], ["H", "2i", 0.2018, 0.3449, 0.9219], ["H", "2i", 0.1979, 0.7489, 0.0751], ["H", "2i", 0.2127, 0.8909, 0.9758], ["H", "2i", 0.214, 0.7367, 0.5366], ["H", "2i", 0.2462, 0.3803, 0.2706], ["H", "2i", 0.2162, 0.1536, 0.1275], ["H", "2i", 0.2677, 0.7624, 0.2413], ["H", "2i", 0.247, 0.4277, 0.5522], ["H", "2i", 0.3168, 0.5611, 0.7308], ["H", "2i", 0.3057, 0.0717, 0.3076], ["H", "2i", 0.3944, 0.897, 0.0852], ["H", "2i", 0.4122, 0.9772, 0.5823], ["H", "2i", 0.4553, 0.4711, 0.9055], ["H", "2i", 0.453, 0.3472, 0.8165], ["H", "2i", 0.4692, 0.2798, 0.1159], ["H", "2i", 0.4502, 0.7962, 0.698], ["H", "2i", 0.4414, 0.3789, 0.4409], ["O", "2i", 0.0044, 0.0816, 0.8886], ["O", "2i", 0.3625, 0.9448, 0.7953], ["N", "2i", 0.4006, 0.6453, 0.4133]], "relaxed_in": "r²SCAN+rVV10", "starting_structure": "a measured one from the Crystallography Open Database"}, "ground_state": {"method": "r²SCAN+rVV10", "program": "our DFT code", "energy_above_hull_meV_per_atom": 154, "magnetic_order": "none"}, "notes_on_the_results": {"notes": ["The remaining notes are on the crystal's structure and ground state.", "Its volume ends 8% smaller than in the measured structure from which it began. The calculation leaves out thermal and zero-point expansion."]}, "run_times": {"this_property": ["Our DFT code, r²SCAN+rVV10 single point with density of states (80 atoms, 45 k-points, 330-point k-mesh for the density of states): 6.3 min on 16 vCPUs (Intel Xeon)."]}}